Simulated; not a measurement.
{"formula": "Sr2Pt4Sn3Bi", "space_group": "P-4m2", "property": "optical response and colour of a metal", "method": {"name": "r²SCAN", "program": "dft", "known_error": "In our tests on 21 metals, its reflectance near 633 nm missed the measured one by 4 percentage points in the median, but by 19 to 28 in copper, TiN and AuAl₂, and in an earlier test by 38 in VN."}, "notes": ["The spectrum is that of independent particles, without local fields or spin–orbit coupling. The free electrons' damping isn't calculated, but taken as 0.1 eV. The transitions between bands are smeared by 0.1 eV, and their lifetimes, which would smooth peaks and dips, are left out.", "A reflectance is a flat surface's at normal incidence, and the colour is that of its mirror reflection in daylight. They and ε are means over polarisations. The film is free-standing and has that mean ε, and the sunlight is AM1.5G. The sphere is far smaller than the wavelength, and a value for a range is a mean over photon energy.", "The lowest plasmon is taken as the first energy at which ε₁ rises through zero with an ε₂ under 2, or under 5 if that zero is sharp. The strongest peak of energy loss can lie far higher. Over 8 eV ε₁ often grazes zero, so the plasmon can be many eV wide, and another zero could have counted. Its energy hasn't been tested against measurement."], "values": {"unscreened_plasma_energy_of_free_electrons_eV": 4.37, "least_unscreened_plasma_energy_over_polarisations_eV": 2.39, "polarisation_of_plasmon_and_onset": "across c", "lowest_plasmon_eV": 11.73, "interband_onset_eV": null, "reflectance_percent": {"450 nm": 45, "550 nm": 59, "633 nm": 64, "650 nm": 64}, "permittivity_at_633_nm": {"ε1": -9.0, "ε2": 14}, "interband_ε2": {"0.5 eV": 62, "0.75 eV": 53, "1 eV": 40, "1.25 eV": 29, "1.5 eV": 19, "2 eV": 13, "3 eV": 6.4, "5 eV": 7.6}, "plasmonic_quality_−ε1/ε2_at_633_nm": 0.65, "colour_CIELAB": {"L*": 81, "a*": -1, "b*": 13, "C*": 13}, "sunlight_absorbed_by_an_opaque_piece_percent": 36, "daylight_through_a_10_nm_film_percent": 37, "width_of_hyperbolic_range_eV": 0.0, "absorption_of_a_small_sphere_in_water_um2_per_um3": {"400 to 700 nm": 29, "700 to 1350 nm": 5.0}, "mean_interband_ε2_from_800_to_2500_nm": 38}, "structure": {"cell": {"a": 4.756, "c": 10.554}, "sites": [["Sr", "2g", 0, 0.5, 0.2404], ["Pt", "1a", 0, 0, 0], ["Pt", "1b", 0.5, 0.5, 0], ["Pt", "2g", 0, 0.5, 0.633], ["Sn", "1c", 0.5, 0.5, 0.5], ["Sn", "2g", 0, 0.5, 0.8825], ["Bi", "1d", 0, 0, 0.5]], "relaxed_in": "r²SCAN", "starting_structure": "a calculated one from the Alexandria database"}, "ground_state": {"method": "r²SCAN", "program": "dft", "energy_above_hull_meV_per_atom": 32, "magnetic_order": "none"}, "notes_on_the_results": {"notes": ["The free electrons' plasma energy is 4.37 eV (5.1 across c and 2.4 along c). The plasmon is given for light polarised across c, where the crystal conducts best. That polarisation's ε₁ first rises through zero at 3.62 eV, but with an ε₂ of 6.5 that is too damped to count as a plasmon. The lowest zero that is sharp, or has little loss, is the plasmon at 11.73 eV.", "Up to 8 eV, the mean ε₂ of the transitions between bands has a local peak of 7.9 at 4.8 eV. For light polarised across c, the ε₂ of the transitions between bands is already over 1 at 0.3 eV, the lowest energy that is looked at, so no onset is given. A clear window, in which it stays under 1 just above the plasmon, is looked for only where the plasmon lies under 5 eV.", "The absorption of a small sphere of it in water has no strong, clear peak between 0.5 and 5 eV. The sphere's plasmon needs ε₁ near −3.5 and a small ε₂.", "From 0.3 eV, the lowest energy that is looked at, to 1.15 eV, ε₁ is negative for one polarisation and positive for another, and that is the widest of several such stretches. But to count as hyperbolic it has to be larger in size than ε₂ in both, and no such range is 0.05 eV wide. Within that stretch it comes nearest at 0.68 eV, where ε is −42 + 61i across c and 19 + 49i along c."]}, "run_times": {"this_property": ["r²SCAN single point with independent-particle optics (10 atoms, 256 k-points, 128-point k-mesh for the optics, 175 bands, k·p interpolation between the k-points): 2.5 min on 4 vCPUs (AMD EPYC)."]}}